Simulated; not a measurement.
{"conductor": "WSi2 (C11b)", "boundary": "(334)[1-10] symmetric tilt boundary", "disorientation_deg": 42, "series": ["The resistance of grain boundaries in WSi2 (C11b): symmetric tilt about [1-10]", "The resistance of grain boundaries in WSi2 (C11b): twins by 180° about the boundary's normal", "The resistance of the (334)[1-10] symmetric tilt boundary in C11b conductors"], "method": "Landauer transmission at zero bias between two semi-infinite perfect crystals, from plane-wave PAW DFT in our DFT code, in r²SCAN, PBEsol and PBEsol+SOC (with spin–orbit coupling), all on one structure. The junction's potential comes from a slab of 290 atoms, with about 25 Å or more of each crystal, k-points that span 57 Å or more, Fermi–Dirac occupations at 300 K and no search for lower electronic states. Each crystal's potential comes from a bulk run of its own. The plane waves fade out smoothly around 330 eV in r²SCAN, 330 eV in PBEsol and 330 eV in PBEsol+SOC. The conductance per area, G, is averaged over the electrons' energies at 300 K, with the atoms at rest, and is summed over 1,061 inequivalent k-points in r²SCAN, which the program refined. With G₁ and G₂ the perfect crystals' ballistic conductances, the specific resistance is 1/G − (1/G₁ + 1/G₂)/2, a formula that takes the arriving electrons' directions to be randomised. 1 fΩ m² is 10⁻¹⁵ Ω m². In r²SCAN, PBEsol and PBEsol+SOC we left out the program's second self-consistent run, at 300 K and on refined k-points.", "structure_found_by": "The clean boundary is flat, ordered and at 0 K. 1,730 trials on interatomic potentials, ranked by the learned potential PET-MAD, proposed its forms, at the crystal's own composition. r²SCAN relaxed the best in a periodic bicrystal, whose boundaries are about 12 Å apart, and this is the lowest that ended soundly, or the simplest that ties with it. It was then set between two perfect crystals at r²SCAN's lattice, which were held at the offset of that bicrystal's grains, and r²SCAN relaxed the 19 Å between them again, in a slab with about 7 Å or more of each.", "tests": "On 15 ordered grain boundaries in 11 conductors, 25 Å of each crystal in the slab changed the resistance by at most 0.5%. Relaxing a region about 10 Å thicker around each of those boundaries changed its resistance by at most 2%. As a second code, SIESTA with TBtrans repeated 200 of our smaller ordered boundaries in PBEsol, on the same structures and by the same formula. Of those, 95 had a guest, and 183 were drawn at random. It gave no result on 2 more. Our DFT code's whole resistance differed from SIESTA's by a median 1.3%, and by at most 20%.", "lab_check": "We found no usable measurement of the resistance of a boundary or fault in such a compound. On elemental metals' clean boundaries this method missed its lab check, as in earlier studies, since real polycrystals resisted up to several times as much.", "doubts": ["Some of these results are doubtful; see the notes after them."], "results": {"r²SCAN": {"specific_resistance_fOhm_m2": 15.7, "conductance_per_fOhm_m2": 0.04402, "perfect_crystal's_ballistic_conductance_per_fOhm_m2": 0.142, "percent_of_channels_reflected": 69.1, "program's_estimate_of_the_k_sum's_error_in_the_conductance_percent": 0.8}, "PBEsol": {"specific_resistance_fOhm_m2": 14.7, "conductance_per_fOhm_m2": 0.04705, "perfect_crystal's_ballistic_conductance_per_fOhm_m2": 0.152, "percent_of_channels_reflected": 69.0, "program's_estimate_of_the_k_sum's_error_in_the_conductance_percent": 1.0}, "LAK": {"no_result": "It passed its time limit."}, "PBEsol+SOC": {"specific_resistance_fOhm_m2": 15.3, "conductance_per_fOhm_m2": 0.04522, "perfect_crystal's_ballistic_conductance_per_fOhm_m2": 0.146, "percent_of_channels_reflected": 69.1, "program's_estimate_of_the_k_sum's_error_in_the_conductance_percent": 0.9}}, "range_across_methods_as_percent_of_their_mean": 6.8, "resistivity_that_one_such_boundary_across_a_line_every_10_nm_would_add_uOhm_cm": {"r²SCAN": 157, "PBEsol": 147, "PBEsol+SOC": 153}, "copper_calculated_likewise": {"boundary": "Σ5 (210)[001] symmetric tilt boundary", "specific_resistance_fOhm_m2": {"r²SCAN": 0.142, "PBEsol": 0.14, "LAK": 0.146}, "this_boundary's_over_that": {"r²SCAN": 110, "PBEsol": 100}}, "the_boundary": {"about": "In r²SCAN, for the clean boundary in the periodic bicrystal. A bond joins unlike atoms within 3.27 Å. An atom is disturbed if its neighbours lie, as a root mean square, over a tenth of the shortest bond from their places in either grain.", "lattice_constants_A": [3.212, 3.212, 7.804], "energy_J_m2": 2.135, "excess_volume_A3_per_A2": 0.42, "repeat's_area_A2": 57.0, "the_boundary's_plane_is": "no mirror or glide plane", "disturbed_atoms_per_nm2": 40.3, "net_bonds_missing_per_nm2": 15.8, "shortest_distances_A": {"bicrystal": {"Si–Si": 2.37, "Si–W": 2.4, "W–W": 2.69}, "bulk": {"Si–Si": 2.58, "Si–W": 2.61, "W–W": 3.21}}}, "its_electrons": {"method": "r²SCAN", "percent_reflected_at_0.15_eV_below_the_Fermi_level_at_it_and_0.15_eV_above": [63, 69, 72], "least_and_most_Bader_charge_e": {"between_the_crystals": {"Si": [-0.2, 0.03], "W": [-0.02, 0.26]}, "in_the_lower_crystal": {"Si": -0.04, "W": 0.08}}}, "structure": {"repeat_in_the_plane_A": [[4.5419, 0.0, 0.0], [-2.2709, 12.5559, 0.0]], "lower_crystal": {"fills_the_heights_below_A": 3.034, "vectors_A": [[-4.5419, 0.0, 0.0], [2.2709, -12.5559, 0.0], [0.0, 4.4591, 0.7057]], "atoms_A": [["W", 3.994, 0.994, 6.21], ["Si", 3.994, -1.442, 7.155], ["Si", 3.994, -3.846, 8.087]]}, "atoms_between_A": [["Si", 1.723, 2.603, 3.144], ["W", -0.547, 8.268, 3.39], ["Si", 3.994, 1.369, 3.624], ["Si", 1.724, 7.064, 3.853], ["W", 1.723, 0.167, 4.088], ["Si", -0.547, 5.836, 4.33], ["Si", 1.724, 11.515, 4.56], ["W", 1.724, 4.627, 4.792], ["Si", -0.547, 10.288, 5.052], ["Si", -0.547, 3.423, 5.255], ["W", 1.726, 9.083, 5.514], ["Si", 1.724, 2.189, 5.73], ["Si", -0.545, 7.882, 5.976], ["W", 3.995, 0.979, 6.199], ["Si", 1.722, 6.651, 6.454], ["Si", -0.547, 12.333, 6.676], ["W", -0.547, 5.451, 6.897], ["Si", 1.719, 11.1, 7.189], ["Si", 1.729, 4.249, 7.383], ["W", -0.549, 9.899, 7.63], ["Si", -0.545, 3.005, 7.822], ["Si", 1.728, 8.71, 8.117], ["W", 1.723, 1.814, 8.298], ["Si", -0.545, 7.472, 8.591], ["Si", 3.989, 0.569, 8.807], ["W", 1.739, 6.254, 9.053], ["Si", -0.553, 11.934, 9.26], ["Si", -0.518, 5.03, 9.461], ["W", 1.718, 10.703, 9.742], ["Si", 1.741, 3.813, 9.964], ["Si", -0.584, 9.53, 10.307], ["W", 4.016, 2.59, 10.353], ["Si", 1.657, 8.313, 10.706], ["Si", 1.757, 1.423, 10.872], ["W", -0.565, 6.987, 11.127], ["Si", 4.0, 0.233, 11.616], ["Si", 1.714, 5.887, 11.661], ["W", -0.574, 11.63, 11.747], ["Si", 3.593, 4.468, 11.899], ["Si", 0.408, 2.622, 12.752], ["Si", 2.84, 8.313, 12.778], ["W", 0.552, 9.469, 12.903], ["Si", -1.88, 10.712, 13.569], ["W", 0.544, 5.108, 13.739], ["Si", 0.588, 12.082, 13.865], ["Si", 2.842, 6.169, 14.129], ["W", 0.532, 0.637, 14.37], ["Si", 0.531, 7.498, 14.635], ["Si", 2.811, 1.86, 14.863], ["W", 2.826, 8.72, 15.163], ["Si", 0.544, 3.103, 15.262], ["Si", 0.537, 9.935, 15.537], ["W", 2.804, 4.268, 15.867], ["Si", -1.715, 11.163, 16.054], ["Si", 0.541, 5.474, 16.286], ["W", 0.549, 12.372, 16.49], ["Si", 2.81, 6.689, 16.75], ["Si", 0.552, 1.039, 16.942], ["W", 0.544, 7.922, 17.234], ["Si", 2.82, 2.254, 17.446], ["Si", 2.815, 9.115, 17.717], ["W", 0.546, 3.447, 17.936], ["Si", 0.549, 10.354, 18.16], ["Si", 2.818, 4.658, 18.371], ["W", -1.725, 11.558, 18.631], ["Si", 0.545, 5.89, 18.871], ["Si", 2.817, 0.204, 19.082], ["W", 2.817, 7.096, 19.349], ["Si", 0.548, 1.435, 19.565], ["Si", 0.547, 8.301, 19.803], ["W", 2.818, 2.634, 20.042], ["Si", -1.724, 9.535, 20.287], ["Si", 0.548, 3.842, 20.499], ["W", 0.547, 10.739, 20.749], ["Si", 2.818, 5.069, 20.987], ["Si", -1.723, 11.943, 21.209], ["W", 0.547, 6.276, 21.456], ["Si", 2.819, 0.617, 21.688]], "upper_crystal": {"fills_the_heights_above_A": 21.804, "vectors_A": [[4.5419, 0.0, 0.0], [-2.2709, 12.5559, 0.0], [0.0, -4.4591, 0.7057]], "atoms_A": [["W", -1.723, 11.562, 18.628], ["Si", -1.723, 13.998, 19.574], ["Si", -1.723, 16.401, 20.506]]}}, "notes_on_the_results": {"doubts": ["In r²SCAN, PBEsol and PBEsol+SOC: a crystal has few channels. ", "In the transmission's longer slab r²SCAN leaves a force of 0.10 eV/Å on a relaxed atom."]}, "run_times": ["r²SCAN relaxation between two leads, in our DFT code (138 atoms): 197 s on 32 vCPUs (AMD EPYC).", "r²SCAN transmission in our DFT code (290 atoms): 15,643 s on 32 vCPUs (Intel Xeon).", "PBEsol transmission in our DFT code (290 atoms): 13,433 s on 32 vCPUs (AMD EPYC 9755).", "LAK transmission in our DFT code, in which at least one calculation stopped for want of memory: 417 s on 32 vCPUs (Intel Xeon).", "transmission in our DFT code, with no result as it passed its time limit: 36,004 s on 32 vCPUs (Intel Xeon).", "PBEsol+SOC transmission in our DFT code (290 atoms): 3,736 s on one H100."]}